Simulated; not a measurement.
{"formula": "Y3BBi", "space_group": "Cmmm", "property": "magnetic ground state among collinear orders", "method": {"name": "r²SCAN+rVV10", "program": "dft", "known_error": "On metals with no moment on V to Ni or in an f shell in our tests, it told rightly whether a magnet has a net moment or is an antiferromagnet in 4 of 7, gave moments to 7 of 18 that have no magnetic order, and made weak magnets' moments several times too large. Its competing phases and elements may have used any of our builds. Put on one zero, their energies agreed within 0.13 meV per atom in nine of ten, but about one magnetic run in fifty ended in another state."}, "notes": ["The moments are spins alone, and a site's is that within a sphere whose radius is about 0.4 of its atom's shortest bond.", "A label such as Y2 counts that element's sites, in the structure's order.", "The values with spin–orbit coupling rest on a further run, with no atom moved and the spins started along c. All the others leave it out.", "The polarisation is averaged over about 0.1 eV."], "caution": "Some of these results are doubtful; see the notes after them.", "values": {"magnetic_order": "ferromagnetic", "kind_of_order_is_decided_in_this_method": false, "net_moment_μB_per_formula_unit": 0.64, "magnetisation_T": 0.058, "site_moments_μB": {"Y2": 0.04, "Y3": 0.09}, "spin_polarisation_at_fermi_level_percent": 5, "with_spin_orbit": {"net_spin_moment_μB_per_formula_unit": 0.61}, "without_it_on_the_same_k_points": {"net_spin_moment_μB_per_formula_unit": 0.61}, "list_of_orders": [{"order": "parallel spins", "energy_meV_per_magnetic_atom": 0}, {"order": "no moments", "energy_meV_per_magnetic_atom": 23}]}, "structure": {"cell": {"a": 6.97, "b": 14.783, "c": 4.99}, "sites": [["Y", "4e", 0.25, 0.25, 0], ["Y", "4g", 0.2494, 0, 0], ["Y", "4j", 0, 0.1295, 0.5], ["B", "4i", 0, 0.125, 0], ["Bi", "4j", 0, 0.361, 0.5]], "relaxed_in": "r²SCAN+rVV10", "starting_structure": "a calculated one from the Open Quantum Materials Database"}, "ground_state": {"method": "r²SCAN+rVV10", "program": "dft", "energy_above_hull_meV_per_atom": 101}, "notes_on_the_results": {"notes": ["By their coarse meshes of k-points, the list's energies can be several meV off.", "The magnetic order is undecided, since a rougher run with opposed spins, which are slight within the atomic spheres, ended near or below parallel spins and wasn't followed up. The values are for the lowest of the other states. DFT often gives a metal weak moments that the real one lacks, so this one's may not be real.", "No state is clearly lower than this one, of those found from seven collinear starts. The list's distances and energies, per magnetic atom, are from rougher runs with fewer k-points, on the structure relaxed from parallel spins. With the two compared states relaxed and with the full k-points, the best other state lies 18.7 meV per magnetic atom higher. Most of the moment lies outside the spheres of the atoms that count as magnetic, so these energies aren't couplings between those atoms' spins. One rougher run, whose opposed spins are slight within the atomic spheres, ended 0.4 meV per magnetic atom below parallel spins, and isn't counted among the other states. So parallel spins may lead by less or not at all. The atoms that count as magnetic here are 2/3 of the Y."]}}